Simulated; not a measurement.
{"material": "amorphous Ta₉₀Zr₁₀ oxide", "family": "amorphous high-κ oxides", "design": {"base": "Ta", "second": "Zr", "second_percent": 10, "third": null, "third_percent": 0, "fourth": null, "fourth_percent": 0, "nitrogen": 0}, "nominal_atomic_percent": {"O": 71.01, "Ta": 26.09, "Zr": 2.9}, "method": "One cell of this glass, which learned potentials quenched from the melt and DFT then relaxed. One cell's values scatter about the glass's. Springs kept the hot anions from pairing. So fast a quench leaves more disorder than a real glass has, and the composition may really crystallise or unmix. VASP then calculated the cells in r²SCAN+rVV10 at one k-point, without spin. A cell counts as relaxed if no force is over 0.15 eV/Å. A learned potential proposes how the ions follow a strain or a field, and directions in which it slides are pinned. That can leave one cell's modulus a fifth too high. The moduli are Voigt's averages, an upper bound. Neighbours are counted within 1.32 times the cation's usual distance to its three nearest anions, and their means are over the cations. The mean bond length averages each kind of bond's median. The formation energy is from the elements' crystals and molecules, whose runs had their own cutoff and k-meshes, with no correction. The electrons' responses are plain r²SCAN's. The spectrum is of independent electrons on a finer mesh, with the empty bands raised by HSE06's shift. Tauc's line is fitted where α is 30,000 to 200,000 per cm, and no gap is given where it ends well below the cells' lowest transitions. The index is at 633 nm, from ε∞ in a finite field, with that spectrum's dispersion.", "check_against_measurements": {"summary": "Against measurements on dense films and bulk glasses of oxides and oxynitrides, this method's mean error, and its root-mean-square error in a change, were: density 1% low and 5% (45 cases); Young's modulus 18% low and 21% (29 cases); index 1% high and 3% (34 cases); dielectric constant κ 3% low and 37% (76 cases); Tauc gap 13% low and 23% (31 cases, and 1 with no value). Over amorphous materials of all sorts, they were 1% high and 2% for 50 bond lengths, and 1% high and 13% for 53 coordination numbers. No formation energy or thermal conductivity was compared.", "properties": {"density": {"bar": "met", "least_change_taken_as_resolved": "12%"}, "Young's modulus": {"bar": "missed, with an error in a change of 21% (23% among films), against a bar of 11% and 64% for predicting no change", "least_change_taken_as_resolved": "26%"}, "refractive index": {"bar": "missed, with an error in a change of 4.1% among films, against a bar of 3.5% and 19% for predicting no change", "least_change_taken_as_resolved": "7%"}, "dielectric constant κ": {"bar": "missed, with an error in a change of 37% (45% among films), against a bar of 15% and 90% for predicting no change", "least_change_taken_as_resolved": "57%"}, "Tauc gap": {"bar": "missed, with an error in a change of 23%, against a bar of 9% and 39% for predicting no change", "least_change_taken_as_resolved": "26%"}, "mean bond length": {"bar": "missed, with an error in a change of 2.7% among films, against a bar of 2% and 22% for predicting no change", "least_change_taken_as_resolved": "4%"}, "mean coordination number": {"bar": "missed, with an error in a change of 13% (15% among films), against a bar of 10% and 69% for predicting no change", "least_change_taken_as_resolved": "17%"}}}, "atoms_in_the_cell": {"O": 71, "Ta": 26, "Zr": 3}, "density_g_per_cm3": 7.398, "youngs_modulus_gpa": 93.901, "mean_coordination": 5.759, "mean_bond_length_angstrom": 1.976, "formation_energy_ev_per_atom": -3.081, "static_dielectric_constant": 20.827, "refractive_index": 2.13, "tauc_gap_ev": 4.631, "bulk_modulus_gpa": 68.708, "shear_modulus_gpa": 36.905, "electronic_dielectric_constant": 4.351, "hse06_gap_between_levels_at_gamma_ev": 4.711, "failures": [], "structure_from_the_learned_potential": {"cubic_cell_side_angstrom": 11.173, "positions_angstrom": {"O": [[3.433, 6.885, 8.639], [1.824, 6.747, 10.922], [2.054, 9.427, 7.545], [3.696, 4.17, 0.265], [10.032, 5.963, 6.81], [6.05, 0.068, 10.312], [8.153, 7.612, 7.475], [2.07, 2.254, 1.504], [9.466, 8.134, 9.548], [3.544, 0.246, 0.183], [11.003, 1.659, 2.73], [8.683, 5.494, 0.824], [8.185, 2.644, 9.436], [5.26, 6.19, 10.409], [4.593, 10.814, 2.959], [10.699, 9.597, 2.212], [6.494, 8.997, 4.254], [8.442, 10.799, 3.637], [4.839, 6.623, 5.265], [2.736, 3.214, 4.026], [4.967, 4.668, 8.301], [1.562, 2.871, 6.583], [9.085, 7.636, 3.732], [1.854, 3.947, 8.926], [3.672, 9.096, 9.828], [9.712, 2.973, 0.456], [10.492, 2.681, 7.993], [10.942, 10.76, 4.727], [6.663, 3.921, 11.102], [10.215, 9.262, 7.343], [8.699, 10.273, 10.326], [6.823, 10.847, 1.665], [4.641, 4.943, 2.846], [8.011, 5.472, 9.205], [4.127, 4.13, 5.911], [0.597, 5.044, 4.779], [3.843, 0.968, 5.69], [2.118, 10.042, 5.139], [0.526, 0.457, 7.271], [8.475, 2.271, 3.259], [8.37, 8.653, 1.038], [10.265, 4.9, 9.623], [0.601, 9.371, 10.377], [0.462, 6.781, 8.748], [1.904, 10.828, 2.588], [5.557, 7.347, 7.625], [0.682, 4.652, 0.489], [2.1, 5.289, 2.521], [1.617, 7.921, 2.505], [9.069, 4.708, 4.584], [0.745, 1.966, 10.199], [4.807, 2.385, 9.626], [9.48, 1.83, 5.551], [7.005, 6.484, 2.559], [10.593, 0.221, 0.508], [7.335, 9.703, 6.719], [4.405, 2.224, 2.585], [6.288, 1.156, 4.553], [8.678, 0.206, 7.993], [7.277, 6.564, 5.256], [5.618, 8.565, 0.255], [2.662, 0.982, 8.655], [4.698, 10.82, 7.999], [7.563, 2.996, 6.706], [6.367, 3.929, 4.416], [10.558, 7.525, 0.754], [0.288, 8.25, 4.985], [2.408, 5.845, 6.57], [10.555, 6.018, 2.663], [6.778, 8.907, 9.309], [4.718, 9.179, 5.935]], "Ta": [[5.103, 4.262, 10.177], [8.776, 2.038, 7.817], [3.57, 10.433, 6.475], [6.941, 9.858, 0.071], [0.039, 1.932, 0.793], [4.221, 5.892, 7.071], [3.34, 0.64, 1.969], [1.158, 2.077, 8.337], [9.751, 0.912, 3.899], [3.212, 3.861, 2.098], [8.532, 4.217, 10.645], [6.002, 5.768, 3.947], [0.96, 5.245, 9.879], [10.214, 9.46, 0.219], [6.5, 10.724, 3.54], [8.467, 9.448, 8.317], [0.902, 9.385, 3.451], [0.871, 6.391, 1.543], [5.104, 7.871, 9.606], [0.466, 10.001, 6.416], [4.35, 0.598, 9.609], [2.064, 4.248, 5.517], [8.143, 3.21, 4.842], [8.847, 7.043, 2.002], [9.459, 6.502, 8.487], [6.534, 8.13, 6.058]], "Zr": [[4.676, 2.476, 4.713], [1.885, 8.257, 9.292], [10.294, 6.424, 4.881]]}}, "structure_relaxed_by_dft": {"cubic_cell_side_angstrom": 11.113, "positions_angstrom": {"O": [[3.384, 6.786, 8.681], [1.813, 6.743, 10.899], [1.962, 9.3, 7.494], [3.618, 4.248, 0.238], [9.945, 5.903, 6.791], [6.035, 0.133, 10.327], [8.074, 7.575, 7.5], [2.088, 2.247, 1.451], [9.435, 8.12, 9.573], [3.498, 0.16, 0.158], [11.018, 1.667, 2.68], [8.605, 5.375, 0.891], [8.178, 2.654, 9.293], [5.3, 6.13, 10.382], [4.608, 10.887, 2.984], [10.652, 9.544, 2.209], [6.333, 8.993, 4.291], [8.413, 10.714, 3.724], [4.725, 6.64, 5.258], [2.689, 3.16, 3.971], [4.947, 4.61, 8.238], [1.65, 2.76, 6.531], [8.995, 7.601, 3.717], [1.848, 3.844, 8.885], [3.713, 9.172, 9.576], [9.741, 2.933, 0.349], [10.53, 2.674, 7.963], [10.921, 10.706, 4.679], [6.61, 3.79, 11.014], [10.129, 9.132, 7.327], [8.634, 10.259, 10.259], [6.836, 10.773, 1.719], [4.56, 4.982, 2.806], [7.981, 5.464, 9.203], [4.087, 4.131, 5.845], [0.453, 4.879, 4.808], [3.839, 0.958, 5.597], [2.125, 10.001, 5.144], [0.437, 0.4, 7.236], [8.473, 2.233, 3.142], [8.309, 8.588, 0.999], [10.244, 4.9, 9.623], [0.625, 9.346, 10.349], [0.48, 6.757, 8.701], [1.917, 10.792, 2.566], [5.509, 7.251, 7.647], [0.786, 4.59, 0.514], [2.046, 5.289, 2.664], [1.661, 7.896, 2.477], [8.907, 4.702, 4.491], [0.949, 1.736, 10.129], [4.583, 2.354, 9.612], [9.461, 1.849, 5.482], [6.911, 6.526, 2.524], [10.495, 0.214, 0.505], [7.297, 9.687, 6.697], [4.402, 2.307, 2.494], [6.357, 1.3, 4.528], [8.676, 0.223, 7.916], [7.171, 6.57, 5.254], [5.492, 8.568, 0.284], [2.715, 0.686, 8.286], [4.974, 10.959, 7.869], [7.538, 3.006, 6.616], [6.285, 3.972, 4.342], [10.497, 7.465, 0.779], [0.272, 8.187, 4.956], [2.323, 5.782, 6.554], [10.492, 5.975, 2.67], [6.732, 8.864, 9.3], [4.623, 9.149, 6.13]], "Ta": [[5.05, 4.216, 10.11], [8.797, 2.044, 7.678], [3.509, 10.506, 6.612], [6.89, 9.803, 0.111], [0.104, 1.892, 0.753], [4.152, 5.846, 7.033], [3.336, 0.674, 1.914], [1.192, 1.95, 8.255], [9.741, 0.914, 3.841], [3.151, 3.892, 2.066], [8.481, 4.16, 10.574], [5.911, 5.82, 3.916], [1.008, 5.201, 9.82], [10.146, 9.397, 0.208], [6.484, 10.717, 3.589], [8.423, 9.43, 8.302], [0.947, 9.356, 3.44], [0.887, 6.36, 1.566], [5.085, 7.81, 9.586], [0.438, 9.862, 6.361], [4.367, 0.522, 9.518], [2.008, 4.193, 5.467], [8.021, 3.161, 4.725], [8.789, 6.974, 1.988], [9.424, 6.501, 8.468], [6.429, 8.131, 6.097]], "Zr": [[4.639, 2.49, 4.64], [1.885, 8.227, 9.262], [10.176, 6.364, 4.86]]}}, "run_times": ["melt and quench on the learned potential PET-MAD-S 1.6 (with VASP's single points, to correct its pressure), 6 runs (100 atoms): 4,658 to 7,935 s each on 4 vCPUs (AMD EPYC, Intel Xeon).", "r²SCAN+rVV10 relaxation in VASP, 6 runs (100 atoms): 550 to 1,180 s each on 16 vCPUs (AMD EPYC, Intel Xeon).", "r²SCAN response to a field in VASP, 4 runs (100 atoms): 1,276 to 3,746 s each on 16 vCPUs (AMD EPYC, Intel Xeon).", "r²SCAN+rVV10 force constants in VASP, 4 runs (100 atoms): 489 to 897 s each on 16 vCPUs (AMD EPYC, Intel Xeon).", "r²SCAN+rVV10 elastic constants in VASP, 6 runs (100 atoms): 877 to 1,582 s each on 16 vCPUs (AMD EPYC, Intel Xeon).", "HSE06 levels in VASP, 4 runs (100 atoms): 223 to 385 s each on 16 vCPUs (AMD EPYC, Intel Xeon).", "r²SCAN optical spectrum in VASP, 4 runs (100 atoms): 467 to 1,040 s each on 16 vCPUs (AMD EPYC, Intel Xeon)."]}